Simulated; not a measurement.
{"formula": "CsTa3O6(SeO3)2", "space_group": "P-3m1", "property": "an insulator's quasiparticle gap, as photoemission measures it", "method": {"name": "G₀W₀, starting from the crystal as relaxed in r²SCAN", "program": "dft", "settings": {"start": "r²SCAN"}, "as_run": ["G₀W₀ from r²SCAN, by the DFT code, on the structure that r²SCAN relaxed in the DFT code, with the screening's full dependence on frequency and without spin–orbit coupling or phonons."], "by_quantity": ["band gap, least direct gap: G₀W₀ from r²SCAN"], "in_general": "One step of many-body perturbation theory corrects a starting functional's band edges for screened exchange and correlation. Excitons, phonons and spin–orbit coupling, which usually lower absorption edges, are left out. Started from r²SCAN it averaged 0.1 eV above 24 simple solids' measured gaps, and started from HSE06 0.3, scattering by 0.2. From r²SCAN, shallow filled d levels left gaps too narrow, by 1.4 eV in CuCl and 0.5 in ZnO, probably partly because our basis is incomplete. The DFT code calculates the quasiparticle levels. Our own scripts extrapolate them in plane waves and k-points, interpolate the corrections onto the crystal's denser bands, and for heavy atoms may estimate spin–orbit coupling from its effect in r²SCAN."}, "notes": ["G₀W₀ from r²SCAN, by the DFT code, on the structure that r²SCAN relaxed in the DFT code, with the screening's full dependence on frequency and without spin–orbit coupling or phonons."], "structure": {"cell": {"a": 5.549, "c": 10.662}, "sites": [["Cs", "1a", 0, 0, 0], ["Ta", "1b", 0, 0, 0.5], ["Ta", "2d", "1/3", "2/3", 0.3016], ["Se", "2d", "1/3", "2/3", 0.7501], ["O", "6i", 0.1658, 0.8342, 0.3918], ["O", "6i", 0.4925, 0.5075, 0.8233]], "relaxed_in": "r²SCAN", "starting_structure": "a measured one from the Crystallography Open Database"}, "values": {"band_gap_by_G₀W₀_from_r²SCAN_in_eV": 4.73, "least_direct_gap_by_G₀W₀_from_r²SCAN_in_eV": 4.73, "excess_of_the_least_direct_gap_over_the_band_gap_by_G₀W₀_from_r²SCAN_in_eV": 0}, "notes_on_the_results": {"notes": ["Band gap by G₀W₀: 4.73 eV, direct, at A. Other k-points, in another valley or along a flat band, lie so near an edge in energy that whether the gap is direct is too close to tell. Taken at face value, the valence band is 0.01 eV lower at Γ than at A, and the conduction band is about as high at Γ as at A. In r²SCAN the valence-band top is at Γ, where G₀W₀'s band is too near its own top to tell which is higher. In r²SCAN the conduction-band bottom is at Γ, where G₀W₀'s band is too near its own bottom to tell which is lower.", "In r²SCAN, G₀W₀'s two edge states lie 3.16 eV apart. With bare exact exchange in place of r²SCAN's exchange and correlation they would lie 13.2 eV apart, so screening takes back 8.5 eV. The quasiparticles' weights Z are 0.75 at the top and 0.81 at the bottom.", "Convergence: 18 k-points, with the screening and the empty bands cut off at 100 eV, give an unconverged 4.35 eV. Extrapolating the mesh, from 9 and 18 points, changes that by +0.02 eV. Extrapolating the basis, by runs with harder PAW files and cutoffs of up to 260 eV on a coarser mesh, and by a remainder that is fitted to higher cutoffs in small cells, changes it by +0.36 eV. The numerical error is about ±0.08 eV, mostly from the basis.", "Spin–orbit coupling narrows r²SCAN's gap by 0.08 eV, and with its effect on each edge G₀W₀ would give about 4.65 eV."], "on_the_method": {"caveats": ["The numerical error is about ±0.08 eV, mostly from the basis."], "uncertainty_of_the_calculation": {"band gap": "0.08 eV"}}}, "run_times": {"this_calculation": ["G₀W₀@r²SCAN quasiparticle energies with their ground state, 5 runs (18 atoms): from 16 s (4 k-points, 722 bands, 100 eV screening cutoff) to 90 s (4 k-points, 1,465 bands, 165 eV screening cutoff) on 4 vCPUs (Intel Xeon), summing to 3.9 min.", "G₀W₀@r²SCAN quasiparticle energies with their ground state (18 atoms, 4 k-points, 2,804 bands, 260 eV screening cutoff): 68 s on 16 vCPUs (AMD EPYC).", "r²SCAN single point with band energies (18 atoms, 48 k-points, bands at 5 k-points): 13 s on 4 vCPUs (Intel Xeon).", "r²SCAN+SOC single point with band energies (18 atoms, 48 k-points, with a search for the band edges over many further k-points): 10 s on 16 vCPUs (AMD EPYC).", "Together these used 37 vCPU-minutes."]}}